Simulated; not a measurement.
{"formula": "Rb2KNpSe4", "space_group": "P2/m", "property": "relaxed structure and formation energy", "method": {"name": "r²SCAN+rVV10", "program": "dft", "known_error": "On compounds of Pa to Cm in our tests, with or without rVV10, it missed over 50 measured formation enthalpies by 0.07 to 0.08 eV per atom and 147 volumes by 2.2% on average."}, "notes": ["A learned potential took the relaxation's first steps, and DFT finished it. No distortion of lower symmetry was looked for, except any that an order of spins or orbitals brings, so the crystal may be unstable against one.", "The values with spin–orbit coupling rest on a further run, with no atom moved and the spins started along c. All the others leave it out. With Pa to Cm we haven't tested the coupling's effect on the formation energy against measurement, and it can differ much between functionals and between programs.", "The hull is built from a list of measured and predicted phases of these elements, in the same method. Most of those were relaxed by a learned potential and then loosely by DFT, which in a few left the potential's cell as it was.", "In our tests the cohesive energies of Th to Cm missed by up to 1 eV per atom.", "A label such as Rb1 counts that element's sites, in the structure's order.", "The formation energy is relative to bcc Rb, bcc K, α-Np and trigonal Se.", "Our list of phases has no other structure of this formula, so none was compared.", "A partly filled 5f shell has several states in r²SCAN, and a calculation can end in one that is up to 0.1 eV per atom above the lowest, with another gap and another ranking of the magnetic orders.", "The moments on neptunium are the spins alone, without the orbital moment, which opposes the spin and is usually as large or larger. The real moments on neptunium, and their order, may be quite different, or they may vanish.", "Neptunium has no stable isotope, so this crystal is radioactive.", "r²SCAN+rVV10 can choose the wrong magnetic order, or give one to a crystal that really has none."], "structure": {"cell": {"a": 7.856, "b": 4.345, "c": 8.172, "beta": 107.94}, "sites": [["Rb", "1a", 0, 0, 0], ["Rb", "1e", 0.5, 0.5, 0], ["K", "1f", 0, 0.5, 0.5], ["Np", "1g", 0.5, 0, 0.5], ["Se", "2m", 0.289, 0, 0.699], ["Se", "2n", 0.2976, 0.5, 0.3025]], "relaxed_in": "r²SCAN+rVV10", "before_relaxation": {"source": "a calculated one from the Alexandria database", "space_group": "P2/m", "cell": {"a": 8.042, "b": 4.38, "c": 8.271, "beta": 108.22}, "sites": [["Rb", "1a", 0, 0, 0], ["Rb", "1e", 0.5, 0.5, 0], ["K", "1f", 0, 0.5, 0.5], ["Np", "1g", 0.5, 0, 0.5], ["Se", "2m", 0.2913, 0, 0.6968], ["Se", "2n", 0.3022, 0.5, 0.307]]}}, "values": {"formation_energy_eV_per_atom": -1.416, "energy_above_hull_meV_per_atom": 78, "cohesive_energy_eV_per_atom": 3.7, "band_gap_eV": 0.61, "gap_is_direct": false, "least_direct_gap_eV": 0.74, "density_g_per_cm3": 4.77, "volume_Å3_per_atom": 33.17, "magnetic_order": "antiferromagnetic", "kind_of_order_is_decided_in_this_method": true, "net_moment_μB_per_formula_unit": 0.0, "formation_energy_with_spin_orbit_eV_per_atom": -1.424, "band_gap_with_spin_orbit_eV": 0.56, "dimensions_of_bonding": 3, "is_polar": false, "nearest_neighbours_Å": {"Np–Se": 2.66, "K–Se": 3.2, "Rb–Se": 3.32}, "neighbours": {"Rb1": "6 Se (4 at 3.57 and 2 at 3.83 Å) [RbSe₆ octahedron, angles 75 to 105°]", "Rb2": "6 Se (4 at 3.32 and 2 at 3.33 Å)", "K": "6 Se (4 at 3.20 and 2 at 3.22 Å) [KSe₆ octahedron, angles 75 to 105°]", "Np": "6 Se (2 at 2.66 and 4 at 2.88 Å) [NpSe₆ octahedron, angles 82 to 98°]", "Se1": "1 Np at 2.66 Å, 2 K at 3.20 Å and 3 Rb (2 at 3.32 and 1 at 3.83 Å)", "Se2": "2 Np at 2.88 Å (98° apart), 1 K at 3.22 Å and 3 Rb (1 at 3.33 and 2 at 3.57 Å)"}, "lowest_mixture_of_other_formulas": [{"formula": "K2NpSe3", "space_group": "C2/m", "share_of_atoms": 0.375, "formation_energy_eV_per_atom": -1.635, "structure_is_from": "Alexandria"}, {"formula": "Rb2NpSe3", "space_group": "C2/m", "share_of_atoms": 0.375, "formation_energy_eV_per_atom": -1.604, "structure_is_from": "Alexandria"}, {"formula": "Rb2Se2", "space_group": "Pbam", "share_of_atoms": 0.25, "formation_energy_eV_per_atom": -1.117, "structure_is_by_analogy": true}], "energy_above_that_mixture_meV_per_atom": 78}, "notes_on_the_results": {"notes": ["Through its 6 Se, Np shares edges with 2 Np. That count leaves out Rb and K.", "Its gap is called direct or indirect in the zone of the magnetic cell, which is twice as large as the crystal's primitive cell and folds its bands. r²SCAN puts the filled 5f levels of neptunium too high and the empty ones too low, so the real gap may be much wider than r²SCAN's.", "Spin–orbit coupling changes the gap by at most a third, and on average narrows the direct gaps by under a third of the least one, so the bands are taken not to be inverted by it."]}, "run_times": {"relaxation_and_ground_state": ["The learned potential PET-OMat, first guess at the structure, which DFT may not use (8 atoms): 10 s on 4 vCPUs (AMD EPYC).", "r²SCAN+rVV10 single point, 8 runs (8 atoms): from 36 s (50 k-points, light settings) to 2.8 min (48 k-points, spin-polarised, light settings) on 4 vCPUs (Intel Xeon), summing to 14 min.", "r²SCAN+rVV10 single point, 12 runs (spin-polarised): from 17 s (16 atoms, 30 k-points, light settings) to 4.0 min (16 atoms, 80 k-points) on 16 vCPUs, summing to 15 min.", "r²SCAN+rVV10 relaxation, 2 runs (spin-polarised): 2.6 min (8 atoms, 72 k-points, 5 steps) and 5.0 min (16 atoms, 40 k-points, 4 steps) on 16 vCPUs.", "r²SCAN+rVV10 single point with band energies, 4 runs (16 atoms, spin-polarised): from 59 s (30 k-points, bands at 11 k-points) to 6.0 min (80 k-points, bands at 15 k-points) on 16 vCPUs (Intel Xeon), summing to 16 min.", "r²SCAN+rVV10+SOC single point with band energies, 2 runs (16 atoms, 30 k-points): 6.2 min (bands at 11 k-points) and 39 min (with a search for the band edges over many further k-points) on 16 vCPUs (Intel Xeon).", "Together these used 23 vCPU-hours."]}}